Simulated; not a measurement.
{"formula": "Rb2CuIrCl6", "space_group": "P-3m1", "property": "relaxed structure and formation energy", "method": {"name": "r²SCAN+rVV10", "program": "dft"}, "notes": ["A learned potential took the relaxation's first steps, and DFT finished it. No distortion of lower symmetry was looked for, except any that an order of spins or orbitals brings, so the crystal may be unstable against one.", "The values with spin–orbit coupling rest on a further run, with no atom moved. All the others leave it out.", "The hull is built from a list of measured and predicted phases of these elements, in the same method. Most of those were relaxed by a learned potential and then loosely by DFT, which in a few left the potential's cell as it was.", "In our tests the cohesive energies of 22 transition metals missed by 0.4 eV per atom on average, and a compound carries its elements' errors in proportion.", "The formation energy is relative to bcc Rb, fcc Cu, fcc Ir and Cl₂ molecules.", "Our list of phases has no other structure of this formula, so none was compared.", "r²SCAN binds monovalent Cu in halides too weakly against divalent Cu and the metal, by 0.3 to 0.5 eV for each Cu atom in our tests against measurement. So it makes the real CuCl, CuBr and CuI unstable, and halides with less Cu too stable.", "r²SCAN+rVV10 puts Cu's and Ag's filled d levels too high, so such a compound's gap is typically 1 to 2 eV too narrow, and can close."], "structure": {"cell": {"a": 6.889, "c": 5.929}, "sites": [["Rb", "2d", "1/3", "2/3", 0.259], ["Cu", "1a", 0, 0, 0], ["Ir", "1b", 0, 0, 0.5], ["Cl", "6i", 0.1619, 0.8381, 0.7316]], "relaxed_in": "r²SCAN+rVV10", "before_relaxation": {"source": "a calculated one, made by putting other elements into a structure from the Materials Project or the Crystallography Open Database and relaxing it with the learned potential PET-OMat", "space_group": "P-3m1", "cell": {"a": 7.15, "c": 6.158}, "sites": [["Rb", "2d", "1/3", "2/3", 0.2842], ["Cu", "1a", 0, 0, 0], ["Ir", "1b", 0, 0, 0.5], ["Cl", "6i", 0.1554, 0.8446, 0.7276]]}}, "values": {"formation_energy_eV_per_atom": -1.373, "energy_above_hull_meV_per_atom": 35, "cohesive_energy_eV_per_atom": 3.5, "band_gap_eV": 1.09, "gap_is_direct": false, "least_direct_gap_eV": 1.11, "density_g_per_cm3": 4.36, "volume_Å3_per_atom": 24.37, "magnetic_order": "none", "formation_energy_with_spin_orbit_eV_per_atom": -1.378, "band_gap_with_spin_orbit_eV": 1.12, "least_direct_gap_with_spin_orbit_eV": 1.16, "dimensions_of_bonding": 3, "is_polar": false, "nearest_neighbours_Å": {"Ir–Cl": 2.37, "Cu–Cl": 2.5, "Rb–Cl": 3.45}, "neighbours": {"Rb": "12 Cl (6 at 3.45, 3 at 3.47 and 3 at 3.74 Å) [RbCl₁₂ anticuboctahedron]", "Cu": "6 Cl at 2.50 Å and 2 Ir at 2.96 Å [CuCl₆ octahedron, angles 84 to 96°]", "Ir": "6 Cl at 2.37 Å and 2 Cu at 2.96 Å [IrCl₆ octahedron]", "Cl": "1 Ir at 2.37 Å, 1 Cu at 2.50 Å (Ir–Cl–Cu 75°) and 4 Rb (2 at 3.45, 1 at 3.47 and 1 at 3.74 Å)"}, "lowest_mixture_of_other_formulas": [{"formula": "RbCuCl3", "space_group": "I4/mcm", "share_of_atoms": 0.5, "formation_energy_eV_per_atom": -1.451, "structure_is_from": "the Materials Project"}, {"formula": "Rb2IrCl6", "space_group": "Fm-3m", "share_of_atoms": 0.45, "formation_energy_eV_per_atom": -1.516, "structure_is_by_analogy": true}, {"formula": "Ir", "share_of_atoms": 0.05}], "energy_above_that_mixture_meV_per_atom": 35}, "notes_on_the_results": {"notes": ["Through its 6 Cl, Cu shares faces with 2 Ir. Through its 6 Cl, Ir shares faces with 2 Cu. That count leaves out Rb.", "No moments survive from a start with parallel spins.", "The band gap is indirect, from M to L. The least direct gap lies at L."], "on_the_method": {"known_error": "On compounds with a large volume per atom in our tests, it missed measured formation enthalpies by 0.06 eV per atom and volumes by 1.7% on average. Its competing phases and elements may have used any of our builds. Put on one zero, their energies agreed within 0.13 meV per atom in nine of ten, but about one magnetic run in fifty ended in another state."}}, "run_times": {"relaxation_and_ground_state": ["The learned potential PET-MAD, first guess at the structure, which DFT may not use (10 atoms): 19 s on 4 vCPUs (Intel Xeon).", "r²SCAN+rVV10 single point, 3 runs (10 atoms): from 9 s (36 k-points) to 16 s (180 k-points) on 4 vCPUs (Intel Xeon), summing to 40 s.", "r²SCAN+rVV10 relaxation (10 atoms, 48 k-points, 5 steps): 16 s on 4 vCPUs (Intel Xeon).", "r²SCAN+rVV10 single point with band energies, 3 runs (10 atoms, 48 k-points): from 14 s (bands at 30 k-points) to 20 s (bands at 53 k-points) on 4 vCPUs (Intel Xeon), summing to 50 s.", "r²SCAN+rVV10+SOC single point with band energies (10 atoms, 36 k-points, bands at 10 k-points): 10 s on 16 vCPUs (Intel Xeon).", "Together these used 11 vCPU-minutes."]}}